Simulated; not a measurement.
{"formula": "WBe2", "space_group": "P6_3/mmc", "property": "surface energy and work function", "of": {"face": "(1 0 -1 0)", "terminations": ["2 Be, with 2 Be at 0.66 Å and W2Be at 1.29 Å beneath it as cut", "2 Be, with W2Be at 0.64 Å beneath it as cut"]}, "method": {"name": "r²SCAN on a slab", "program": "dft", "known_error": "In our r²SCAN tests, work functions were 0.2 eV too low on average and up to 0.7 (37 faces of 16 crystals), and five elements' mean surface energies within 21% of measurement; compounds' are untested."}, "notes": ["The surface stress is rough: in our test on one face of a metal, it went from 0.8 to 1.9 N/m with the mesh and the thickness.", "The cut breaks 43.2 W–Be (2.60 to 2.61 Å), 30.8 Be–Be (2.25 to 2.27 Å) and 6.2 W–W (2.72 Å) bonds per nm², for the two new faces together.", "The slab's two sides differ, so its energy and stress are their means, and any pair of numbers is in the order of the terminations.", "The slab is bare and stoichiometric. A learned potential (PET-OMat) chose its cut and starting positions, from which r²SCAN relaxed it, with its middle held. A reconstruction may have been missed, and no other thickness was tried.", "The values leave out spin–orbit coupling."], "structure": {"cell": {"a": 4.441, "c": 7.302}, "sites": [["W", "4f", "1/3", "2/3", 0.0628], ["Be", "2a", 0, 0, 0], ["Be", "6h", 0.8298, 0.6596, 0.25]], "relaxed_in": "r²SCAN", "starting_structure": "a calculated one from the Materials Project", "slab": {"atoms": 36, "thickness_A": 11.5, "surface_cell": {"a": 4.44, "b": 7.3, "gamma": 90.0}}}, "values": {"mean_surface_energy_J_per_m2": 3.51, "work_function_eV": [4.87, 4.67], "mean_tensile_surface_stress_averaged_over_directions_N_per_m": 2.4, "outer_atoms_move_out_from_slab_middle_A": [{"Be": -0.18}, {"Be": -0.13}]}, "ground_state": {"method": "r²SCAN", "program": "dft", "energy_above_hull_meV_per_atom": 0, "magnetic_order": "none"}, "notes_on_the_results": {"notes": ["Another cut of this face gives 3.52 J/m², as the mean of its two sides.", "Another cut of this face gives 3.49 J/m².", "The remaining notes are on the crystal's structure and ground state.", "An estimate puts this formula's other structure higher. It rests on a stored DFT result in the DFT code's r²SCAN+rVV10, shifted by a fit to the scale of the DFT code's r²SCAN. Only the shift depends on a structure that a learned potential relaxed."]}, "run_times": {"this_property": ["The learned potential PET-OMat, first guess at the structure, which DFT may not use (12 atoms): 8 s on 4 vCPUs (Intel Xeon).", "The learned potential PET-OMat, screening and relaxations of candidate slabs, 3 runs (at most 112 atoms): from 88 s (1 face) to 3.7 min (12 faces) on 16 vCPUs (AMD EPYC), summing to 6.8 min.", "r²SCAN relaxation in a fixed cell, 3 runs (cell with vacuum): from 11 s (24 atoms, 81 k-points, 5 steps) to 39 s (36 atoms, 45 k-points, 5 steps) on 16 vCPUs (AMD EPYC), summing to 73 s.", "r²SCAN single point, 4 runs: from 15 s (12 atoms, 1,521 k-points) to 45 s (12 atoms, 1,768 k-points) on 4 vCPUs, summing to 2.1 min.", "r²SCAN single point, 2 runs (36 atoms, cell with vacuum): 34 s (104 k-points) and 70 s (91 k-points) on 16 vCPUs (Intel Xeon).", "r²SCAN relaxation in a fixed cell, 3 runs (72 atoms, cell with vacuum): from 59 s to 3.2 min (both of those: 25 k-points, 5 steps) on 16 vCPUs (Intel Xeon), summing to 6.3 min.", "r²SCAN single point, 6 runs: from 36 s (24 atoms, 884 k-points) to 3.7 min (72 atoms, 49 k-points, cell with vacuum) on 16 vCPUs (Intel Xeon), summing to 9.3 min.", "Together these used 6.9 vCPU-hours.", "These runs were for 6 cuts of its faces together."]}}